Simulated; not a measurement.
{"formula": "MgP2O6", "space_group": "C2/c", "property": "point defect", "of": {"defect": "Li on Mg's site", "site": ["Mg", "4c", 0.25, 0.25, 0]}, "method": {"name": "HSE06 supercell at one k-point, with the atoms held where r²SCAN left them after a search in PBEsol, and corrected for its size", "program": "VASP 6.6.1, with our DFT code for the band gap and the permittivities, and pydefect 0.10.1 for the correction", "known_error": "Only two deep acceptors' levels were checked, which were 0.06 and 0.13 eV deeper than measured; it binds localised holes less deeply than our study in r²SCAN, by up to 2 eV in the widest gaps."}, "notes": ["Only the nearest neighbours are listed, so longer bonds may be left out.", "The remaining notes are on the crystal's structure and ground state.", "The gap in r²SCAN is typically 20 to 30% too narrow, by our tests."], "caution": "Some of these results are doubtful; see the notes after them.", "values": {"host_band_gap_eV": 7.74, "stable_charges": [0, -1], "further_charges_may_be_stable": true, "transition_levels": [{"charges": "0/-1", "above_valence_band_eV": 0.88, "below_conduction_band_eV": 6.86}]}, "structure": {"cell": {"a": 11.749, "b": 8.261, "c": 9.982, "beta": 119.04}, "sites": [["Mg", "4c", 0.25, 0.25, 0], ["Mg", "4e", 0, 0.5526, 0.25], ["P", "8f", 0.0088, 0.2383, 0.4768], ["P", "8f", 0.1972, 0.0096, 0.6967], ["O", "8f", 0.0289, 0.3809, 0.4033], ["O", "8f", 0.0493, 0.2588, 0.9185], ["O", "8f", 0.0759, 0.1072, 0.1517], ["O", "8f", 0.1444, 0.146, 0.5665], ["O", "8f", 0.2016, 0.4191, 0.8246], ["O", "8f", 0.2333, 0.0795, 0.8474]], "relaxed_in": "r²SCAN", "starting_structure": "a calculated one from the Materials Project"}, "ground_state": {"method": "r²SCAN", "program": "our DFT code", "energy_above_hull_meV_per_atom": 0, "magnetic_order": "none"}, "notes_on_the_results": {"notes": ["Charges from +1 to −1 were calculated, in a supercell of 108 atoms whose images lie 10.0 Å apart. There, at one mean-value k-point, away from Γ, VASP relaxed ten defect structures with PBEsol, and then, with r²SCAN, the best at each charge that the defect held. A relaxation stops, often at its first step in the second functional, once it is predicted to gain under 4 meV more in the first or 8 meV in the second, and that gain is counted. One that runs out of steps may have up to 50 meV left. The size correction (after Kumagai and Oba) uses a static permittivity of 4.6 to 6.0 by axis. Of two sites it is on the one that is lowest at a charge of −1, by 0.12 eV in PBEsol. Its other charges were started only there, and on another site its levels may differ.", "VASP then ran HSE06 on two of the defect's structures and on the perfect cell, with the atoms held. Those are the states that were stable in r²SCAN or might become so, and the hybrid hasn't tested any other charge. The valence-band top is the perfect cell's highest level, moved by r²SCAN's step from its k-point to the true top, and the gap of 7.7 eV is HSE06's by our DFT code.", "As the Fermi level rises through the gap, the defect's charge goes from 0 to −1. (0/−1) lies 0.88 eV above the valence-band top and 6.86 eV below the conduction-band bottom. No positive state was found to be stable in the gap (but no starting structure put a second hole into the first one's distortion).", "Counting from the valence-band top, the study from r²SCAN's energies, in the same gap, has (0/−1) at 2.05 eV. That study's energy at a charge of 0 isn't plain r²SCAN's, whose self-interaction tends to spread a carrier. The trapped hole's energy is taken from its orbital, as calculated in the same structure without that carrier.", "At a charge of −1, it has 6 O at 2.00 to 2.16 Å, where Mg had 6 O at 2.01 to 2.09 Å. At a charge of 0, with one unpaired electron and 76% of the atoms' spin on one O, it has 5 O at 1.85 to 2.16 Å, where Mg had 6 O at 2.01 to 2.09 Å (of which 1 O is now 2.29 Å away).", "With self-interaction taken out, the study in r²SCAN traps a hole 2.05 eV from the valence-band top, at a charge of 0. Methods can differ by half an eV or more on such a carrier, even on one structure.", "HSE06 often makes so wide a gap too narrow, by a few tenths of an eV or, in the widest, by over 2 eV, so levels may lie further from one edge or both than is given, and one just inside the true gap may be missed.", "Another form of this crystal is 2 meV per atom lower, so this one may be unstable to a distortion that this supercell can't hold."]}, "run_times": {"this_property": ["Our DFT code, r²SCAN single point (36 atoms, 30 k-points): 37 s on 4 vCPUs (AMD EPYC).", "Our DFT code, HSE06 single point with band energies (36 atoms, 16 k-points, bands at 1 k-point): 1.8 min on 16 vCPUs (AMD EPYC).", "Our DFT code, r²SCAN single point with band energies (36 atoms, 48 k-points, bands at 4 k-points): 10 s on 16 vCPUs (AMD EPYC).", "Our DFT code, r²SCAN DFPT Γ-point phonons, permittivity and Born charges with their ground state (36 atoms, 30 k-points, further k-points of its own for the field's response): 94 s on 16 vCPUs (AMD EPYC).", "pydefect, finite-size charge corrections, 19 runs: 2 to 5 s each on 4 vCPUs, summing to 52 s.", "Its runs, timed or not, include those on the perfect crystal, and the semilocal search for the defect's structures."]}}